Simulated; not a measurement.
{"formula": "Nb2RuPd6", "space_group": "C2/m", "property": "optical response and colour of a metal", "method": {"name": "r²SCAN", "program": "dft", "known_error": "In our tests on 21 metals, its reflectance near 633 nm missed the measured one by 4 percentage points in the median, but by 19 to 28 in copper, TiN and AuAl₂, and in an earlier test by 38 in VN."}, "notes": ["The spectrum is that of independent particles, without local fields or spin–orbit coupling. The free electrons' damping isn't calculated, but taken as 0.1 eV. The transitions between bands are smeared by 0.1 eV, and their lifetimes, which would smooth peaks and dips, are left out.", "A reflectance is a flat surface's at normal incidence, and the colour is that of its mirror reflection in daylight. They and ε are means over polarisations. The film is free-standing and has that mean ε, and the sunlight is AM1.5G. The sphere is far smaller than the wavelength, and a value for a range is a mean over photon energy. The dip is the lowest clear local minimum from 390 to 750 nm, and its place is only rough.", "The lowest plasmon is taken as the first energy at which ε₁ rises through zero with an ε₂ under 2, or under 5 if that zero is sharp. The strongest peak of energy loss can lie far higher. Over 8 eV ε₁ often grazes zero, so the plasmon can be many eV wide, and another zero could have counted. Its energy hasn't been tested against measurement."], "values": {"unscreened_plasma_energy_of_free_electrons_eV": 3.47, "least_unscreened_plasma_energy_over_polarisations_eV": 3.21, "polarisation_of_plasmon_and_onset": "in the direction in which the crystal conducts best", "lowest_plasmon_eV": 9.5, "interband_onset_eV": null, "reflectance_percent": {"450 nm": 60, "550 nm": 61, "633 nm": 61, "650 nm": 60}, "permittivity_at_633_nm": {"ε1": 2.1, "ε2": 33}, "dip_in_reflectance": {"wavelength_nm": 470, "reflectance_percent": 60}, "interband_ε2": {"0.5 eV": 91, "0.75 eV": 58, "1 eV": 50, "1.25 eV": 45, "1.5 eV": 39, "2 eV": 32, "3 eV": 23, "5 eV": 7.9}, "colour_CIELAB": {"L*": 82, "a*": 0, "b*": 1, "C*": 1}, "sunlight_absorbed_by_an_opaque_piece_percent": 36, "daylight_through_a_10_nm_film_percent": 13, "width_of_hyperbolic_range_eV": 0.0, "absorption_of_a_small_sphere_in_water_um2_per_um3": {"400 to 700 nm": 9.4, "700 to 1350 nm": 3.5}, "mean_interband_ε2_from_800_to_2500_nm": 53}, "structure": {"cell": {"a": 12.023, "b": 3.841, "c": 6.263, "beta": 108.72}, "sites": [["Nb", "4i", 0.4429, 0, 0.6919], ["Ru", "2a", 0, 0, 0], ["Pd", "4i", 0.1057, 0, 0.662], ["Pd", "4i", 0.2204, 0, 0.335], ["Pd", "4i", 0.3342, 0, 1]], "relaxed_in": "r²SCAN", "starting_structure": "a calculated one from the Alexandria database"}, "ground_state": {"method": "r²SCAN", "program": "dft", "energy_above_hull_meV_per_atom": 76, "magnetic_order": "none"}, "notes_on_the_results": {"notes": ["The free electrons' plasma energy is 3.47 eV (3.7 at 17° from a, 3.5 along b and 3.2 at 35° from c). The plasmon is given for light polarised in the direction in which the crystal conducts best. That polarisation's ε₁ first rises through zero at 0.95 eV, but with an ε₂ of 52 that is too damped to count as a plasmon. The lowest zero that is sharp, or has little loss, is the plasmon at 9.50 eV.", "For light polarised in the direction in which the crystal conducts best, the ε₂ of the transitions between bands is already over 1 at 0.3 eV, the lowest energy that is looked at, so no onset is given. A clear window, in which it stays under 1 just above the plasmon, is looked for only where the plasmon lies under 5 eV.", "At 633 nm, by axis, ε is −4.5 + 30i at 35° from c, 4.3 + 31i at 53° from a and 6.6 + 37i along b.", "The absorption of a small sphere of it in water has no strong, clear peak between 0.5 and 5 eV, but rises to 60 μm² per μm³ by 5 eV. The sphere's plasmon needs ε₁ near −3.5 and a small ε₂.", "From 1.01 eV to 2.77 eV, ε₁ is negative for one polarisation and positive for another, and that is the widest of several such stretches. But to count as hyperbolic it has to be larger in size than ε₂ in both, and no such range is 0.05 eV wide. Within that stretch it comes nearest at 1.78 eV, where ε is −5.8 + 30i at 30° from c and 6.3 + 33i along b."]}, "run_times": {"this_property": ["r²SCAN single point with independent-particle optics (9 atoms, 525 k-points, 164 bands, k·p interpolation between the k-points): 2.0 min on 16 vCPUs (Intel Xeon)."]}}